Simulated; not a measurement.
{"formula": "EuRh3Ge7", "space_group": "R-3c", "property": "electric field gradients and quadrupole couplings", "method": {"name": "r²SCAN", "program": "dft", "known_error": "In our tests on 74 crystals, none a known magnet or with a U, 83 quadrupole couplings lay typically 10% from the measured ones, but small ones can be far off, and in four salts with nearly degenerate d orbitals Fe's Mössbauer splittings were mostly 1.6 to 3 times too large."}, "notes": ["The gradients are for atoms at rest. Vzz is the tensor's principal value of largest size. A coupling is the size of eQVzz/h, for the isotope's tabulated quadrupole moment Q (Stone, IAEA, INDC(NDS)-0833, 2021). A site's number counts its element's sites in the structure's order.", "Spin–orbit coupling is left out, which can move the gradients at and beside Eu. In our tests it moved some heavy elements' by next to nothing, and Bi's in Bi₂Se₃ by over half.", "We haven't compared a gradient at Eu with measurement, so the known error doesn't cover it.", "The gradients are those of the magnetic state, whose order, uneven filling of the orbitals or slight distortion can give a site a gradient or an asymmetry that the structure's symmetry forbids. Where it makes a site's atoms differ, the largest is given. An NQR line leaves out the hyperfine field of that order, which would split it.", "The remaining notes are on the crystal's structure and ground state.", "r²SCAN puts Eu's filled 4f levels too high, which narrows the gap of a compound of divalent Eu or closes it, and its volume can be 5% too small. It also binds trivalent Eu too weakly, by about 0.6 eV for each Eu atom beyond its usual error, in our test against measurement.", "r²SCAN can choose the wrong magnetic order in a metal."], "caution": "Some of these results are doubtful; see the notes after them.", "values": {"sites": {"Eu": {"Vzz_1e21_V_per_m2": 2.89, "asymmetry": 0.0, "Vzz_axis": "along c", "isotope": "151Eu", "quadrupole_coupling_size_MHz": 63.1, "highest_NQR_line_MHz": 18.9}, "Rh": {"Vzz_1e21_V_per_m2": -4.06, "asymmetry": 0.64}, "Ge1": {"Vzz_1e21_V_per_m2": 11.8, "asymmetry": 0.0, "isotope": "73Ge", "quadrupole_coupling_size_MHz": 55.9, "highest_NQR_line_MHz": 9.32}, "Ge2": {"Vzz_1e21_V_per_m2": 11.6, "asymmetry": 0.66, "isotope": "73Ge", "quadrupole_coupling_size_MHz": 55.0, "highest_NQR_line_MHz": 8.84}}}, "structure": {"cell": {"a": 7.918, "c": 20.688}, "sites": [["Eu", "6b", 0, 0, 0], ["Rh", "18e", 0.3161, 0, 0.25], ["Ge", "6a", 0, 0, 0.25], ["Ge", "36f", 0.0134, 0.2084, 0.1359]], "relaxed_in": "r²SCAN", "starting_structure": "a calculated one from the Materials Project"}, "ground_state": {"method": "r²SCAN", "program": "dft", "energy_above_hull_meV_per_atom": 25, "magnetic_order": "antiferromagnetic"}, "notes_on_the_results": {"notes": ["At Rh, Ge1 and Ge2, a coarser mesh of k-points may change the gradient by up to a quarter, or by 0.04 × 10²¹ V/m² where it is small."]}, "run_times": {"this_property": ["r²SCAN single point with electric field gradients, 2 runs (22 atoms, spin-polarised): 2.7 min (320 k-points) and 6.5 min (8×8×8 k-mesh) on 16 vCPUs (AMD EPYC)."]}}